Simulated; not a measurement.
{"formula": "Mg(IO3)2·4H2O", "space_group": "P2_1/c", "property": "electric field gradients and quadrupole couplings", "method": {"name": "r²SCAN+rVV10", "program": "dft", "known_error": "In our tests on 74 crystals, 83 quadrupole couplings of various elements lay typically 10% from the measured ones, and within 25% four times in five, though small ones can be far off."}, "notes": ["The gradients are for atoms at rest. Vzz is the tensor's principal value of largest size. A coupling is the size of eQVzz/h, for the isotope's tabulated quadrupole moment Q (Stone, IAEA, INDC(NDS)-0833, 2021). A site's number counts its element's sites in the structure's order.", "Spin–orbit coupling is left out, which can move the gradients at and beside I. In our tests it moved some heavy elements' by next to nothing, and Bi's in Bi₂Se₃ by over half.", "Our tests had no ²H. Where water or a CH₃, NH₃ or NH₄ group turns, a measured coupling is an average, and can be far smaller.", "The remaining notes are on the crystal's structure and ground state.", "In a crystal of molecules, the gap in r²SCAN+rVV10 was typically 35 to 45% narrower than by G₀W₀ in our tests."], "caution": "Some of these results are doubtful; see the notes after them.", "structure": {"cell": {"a": 8.262, "b": 6.383, "c": 8.411, "beta": 100.2}, "sites": [["Mg", "2a", 0, 0, 0], ["H", "4e", 0.0089, 0.1176, 0.3132], ["H", "4e", 0.1572, -0.0043, 0.7585], ["H", "4e", 0.2662, 0.6182, 0.7255], ["H", "4e", 0.2765, 0.7261, 0.5567], ["I", "4e", 0.3413, 0.1842, 0.5346], ["O", "4e", 0.064, 0.5795, 0.2881], ["O", "4e", 0.1193, 0.2162, 0.485], ["O", "4e", 0.2343, 0.6039, 0.6081], ["O", "4e", 0.3432, 0.5748, 0.9412], ["O", "4e", 0.3542, 0.1086, 0.7438]], "relaxed_in": "r²SCAN+rVV10", "starting_structure": "a calculated one from the Materials Project"}, "values": {"sites": {"Mg": {"Vzz_1e21_V_per_m2": -1.25, "asymmetry": 0.63, "isotope": "25Mg", "quadrupole_coupling_size_MHz": 6.02, "highest_NQR_line_MHz": 1.69}, "H1": {"Vzz_1e21_V_per_m2": 3.29, "asymmetry": 0.14, "isotope": "2H", "quadrupole_coupling_size_MHz": 0.227, "highest_NQR_line_MHz": 0.178}, "H2": {"Vzz_1e21_V_per_m2": 3.53, "asymmetry": 0.15, "isotope": "2H", "quadrupole_coupling_size_MHz": 0.244, "highest_NQR_line_MHz": 0.192}, "H3": {"Vzz_1e21_V_per_m2": 3.48, "asymmetry": 0.13, "isotope": "2H", "quadrupole_coupling_size_MHz": 0.24, "highest_NQR_line_MHz": 0.188}, "H4": {"Vzz_1e21_V_per_m2": 3.24, "asymmetry": 0.12, "isotope": "2H", "quadrupole_coupling_size_MHz": 0.224, "highest_NQR_line_MHz": 0.174}, "I": {"Vzz_1e21_V_per_m2": -55.2, "asymmetry": 0.12, "Vzz_axis": "at 59° to its shortest bond (to O)", "isotope": "127I", "quadrupole_coupling_size_MHz": 918, "highest_NQR_line_MHz": 274}, "O1": {"Vzz_1e21_V_per_m2": -13.9, "asymmetry": 0.73, "isotope": "17O", "quadrupole_coupling_size_MHz": 8.6, "highest_NQR_line_MHz": 2.38}, "O2": {"Vzz_1e21_V_per_m2": 14.5, "asymmetry": 0.14, "isotope": "17O", "quadrupole_coupling_size_MHz": 8.98, "highest_NQR_line_MHz": 2.68}, "O3": {"Vzz_1e21_V_per_m2": -12.6, "asymmetry": 0.85, "isotope": "17O", "quadrupole_coupling_size_MHz": 7.81, "highest_NQR_line_MHz": 2.12}, "O4": {"Vzz_1e21_V_per_m2": 14.6, "asymmetry": 0.13, "isotope": "17O", "quadrupole_coupling_size_MHz": 9.05, "highest_NQR_line_MHz": 2.7}, "O5": {"Vzz_1e21_V_per_m2": 13.9, "asymmetry": 0.11, "isotope": "17O", "quadrupole_coupling_size_MHz": 8.63, "highest_NQR_line_MHz": 2.58}}}, "ground_state": {"method": "r²SCAN+rVV10", "program": "dft", "energy_above_hull_meV_per_atom": 1, "magnetic_order": "none"}, "notes_on_the_results": {"notes": ["Among the atoms of I, Vzz lies along 2 different directions.", "By Löwdin's projections, I's p orbital along the axis of Vzz holds 1.18 electrons, and the two across it 0.84 each on average. These counts move charge from anions to cations, so they compare only between sites with like neighbours, and to about 0.03 electron. In our tests such counts followed large changes of a gradient, but not always those of about 10%.", "Where the asymmetry is near 1, Vzz's sign and axis say little."]}, "run_times": {"this_property": ["r²SCAN+rVV10 single point with electric field gradients (42 atoms, 90 k-points): 14 s on 16 vCPUs (AMD EPYC).", "r²SCAN+rVV10 single point (42 atoms, 90 k-points): 17 s on 16 vCPUs (AMD EPYC).", "Together these used 8.3 vCPU-minutes."]}}